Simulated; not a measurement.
{"formula": "CaLaCrWO6", "space_group": "Pc", "property": "Bader charges", "method": {"name": "r²SCAN+U (U = 1 eV on Cr and 3 eV on W), with Bader's analysis of the density", "program": "our DFT code", "known_error": "In our tests on over 100 crystals, our DFT code's and VASP's mean charges of an element differed by 0.01 e in the median, and by about 0.3 e at most, in perchlorates, where our DFT code's match a calculation with all the electrons."}, "notes": ["A Bader charge is not an oxidation state: in a salt it's usually smaller, and in an alloy it also counts how the atoms share the space.", "Our own script averages the atoms' charges, and gives any maximum of the density on a bond between two like atoms of a non-metal or metalloid to those atoms.", "The values leave out spin–orbit coupling.", "The remaining notes are on the crystal's structure and ground state.", "The gap in r²SCAN+U may be too narrow, but a U on Mo or W can also open a gap in a crystal that is really a metal.", "The magnetic orders were compared without spin–orbit coupling, which is strong on W, and can change which is lowest.", "r²SCAN+U can choose the wrong magnetic order, or give one to a crystal that really has none."], "caution": "The crystal's structure or ground state is in some doubt; see the notes after the results.", "structure": {"cell": {"a": 5.516, "b": 5.611, "c": 9.573, "beta": 125.83}, "sites": [["Ca", "2a", 0, 0.2012, 0], ["La", "2a", 0.4799, 0.288, 0.5045], ["Cr", "2a", 0.7369, 0.2498, 0.2512], ["W", "2a", 0.2386, 0.2502, 0.7524], ["O", "2a", 0.0652, 0.0363, 0.2915], ["O", "2a", 0.3999, 0.4574, 0.2082], ["O", "2a", 0.4893, 0.0309, 0.707], ["O", "2a", 0.5773, 0.2659, 1.003], ["O", "2a", 0.909, 0.227, 0.4996], ["O", "2a", 0.9831, 0.4636, 0.7997]], "relaxed_in": "r²SCAN+U (U = 1 eV on Cr and 3 eV on W)", "starting_structure": "a calculated one from the Alexandria database"}, "values": {"mean_charges_e": {"Ca": 1.61, "La": 2.13, "Cr": 1.87, "W": 2.45, "O": -1.34}, "mean_basin_volumes_Å3": {"Ca": 11.6, "La": 17.2, "Cr": 7.5, "W": 10.7, "O": 12.2}}, "ground_state": {"method": "r²SCAN+U", "program": "our DFT code", "energy_above_hull_meV_per_atom": 74, "magnetic_order": "ferrimagnetic"}, "notes_on_the_results": {"notes": ["The remaining notes are on the crystal's structure and ground state.", "The lowest calculated mixture of competing phases rests on the fitted energy of W, with which that metal's compounds are usually off by 0.1 eV for each of its atoms, and seldom by over 0.3. Alloys and other metal-rich compounds of W are left out in r²SCAN+U, and one of them might lower the mixture.", "In rougher runs, whose k-points may differ, another magnetic order lies only 2.5 meV per Cr or W atom above the one that is given, and has a gap in r²SCAN+U that is about 0.5 eV wider."]}, "run_times": {"this_property": ["Our DFT code, r²SCAN+U single point with Bader charges (20 atoms, 150 k-points, spin-polarised): 67 s on 16 vCPUs (AMD EPYC)."]}}